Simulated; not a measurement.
{"formula": "Sr2Pd5As4", "space_group": "Fmmm", "property": "orbital make-up of the electronic states", "method": {"name": "r²SCAN, with Löwdin's projections of the states", "program": "our DFT code", "known_error": "In our tests on 61 crystals, our DFT code and VASP agreed within 0.05 eV on a centre and 1 point on a share nine times in ten, but another choice of orbitals often changes a share by 10 to 60% of itself, and typically moves a centre by 0.1 eV, or by 0.3 for an early metal's d and 0.7 for a metal's p."}, "notes": ["Our DFT code projects the states on free atoms' orbitals, made orthogonal by Löwdin's method, and our own script averages over energy, so counts and shares are approximate.", "A shell's centre is the mean energy of the middle 80% of its filled states, over all its element's atoms, and its marks are the means around their 10% and 90% points. Its count includes its share of the bonds, so a formally empty shell has one too.", "Energies are from the Fermi level, and states are counted down to −12 eV, or −17 for As 4s and As 4p. A shell may have gaps between its marks, so its centre is a mean and needn't be a level. Weight in a distant band can pull a mark far out, and the centre too.", "Densities of states are of both spins, and are converged to about 5%, except beside narrow peaks and in dips. Those at the Fermi level are averaged over about 0.1 eV, so beside a steep edge they take in its tail.", "The rest of the states lies in shells that aren't named, such as most elements' outer s, or in no orbital, as between the atoms. Most metals' empty p shells aren't projected on, so their neighbours' counts and shares take in part of that weight.", "The empty d shell of Sr is projected on for the shares, and not for the counts.", "The d shell of Sr is wide enough to take in part of the neighbours' states, so its weight at the Fermi level can be too high."], "structure": {"cell": {"a": 5.855, "b": 10.506, "c": 14.72}, "sites": [["Sr", "8i", 0, 0, 0.3595], ["Pd", "4a", 0, 0, 0], ["Pd", "8e", 0.25, 0.25, 0], ["Pd", "8f", 0.25, 0.25, 0.25], ["As", "16m", 0, 0.1594, 0.1251]], "relaxed_in": "r²SCAN", "starting_structure": "a calculated one from the Alexandria database"}, "values": {"filled_shells": {"Pd 4d": {"electrons_per_atom": 9.3, "centre_eV": -3.32, "lower_mark_eV": -5.2, "upper_mark_eV": -1.6}, "As 4s": {"electrons_per_atom": 1.7, "centre_eV": -11.53, "lower_mark_eV": -12.5, "upper_mark_eV": -5.5}, "As 4p": {"electrons_per_atom": 3.8, "centre_eV": -3.69, "lower_mark_eV": -5.9, "upper_mark_eV": -0.5}}, "states_at_the_fermi_level_per_eV_per_atom": 0.4, "mean_states_per_eV_per_atom_in_ranges_from_the_fermi_level": {"−1.5 to 0 eV": 0.58, "−0.3 to 0 eV": 0.55, "0 to 0.3 eV": 0.27, "0 to 1.5 eV": 0.4}, "shares_at_the_fermi_level_percent": {"As 4p": 47, "Pd 4d": 31, "Sr 4d": 11, "As 4s": 4, "the rest": 7}, "states_at_the_fermi_level_per_eV_per_atom_of_its_element": {"Sr 4d": 0.23, "Pd 4d": 0.28, "As 4s": 0.043, "As 4p": 0.52}}, "ground_state": {"method": "r²SCAN", "program": "our DFT code", "energy_above_hull_meV_per_atom": 106, "magnetic_order": "none"}, "notes_on_the_results": {"notes": ["Within 1.5 eV of the Fermi level the density of states, per eV and atom and averaged over about 0.1 eV, is highest (0.78) at −0.50 eV. It stays above half of that from −1.48 to +0.03 eV. Within 1.5 eV of the Fermi level it is lowest (0.20) at +0.25 eV."]}, "run_times": {"this_property": ["Our DFT code, r²SCAN single point with density of states, 2 runs (11 atoms, 8×8×8 k-mesh, 14×14×14 k-mesh for the density of states): 34 to 71 s each on 16 vCPUs.", "Of these, the runs added for the analysis of the shells (methods run: r²SCAN) used 9.1 vCPU-minutes.", "Of these, the runs added for the analysis of the Fermi level (methods run: r²SCAN) used 19 vCPU-minutes.", "A calculation may also rest on runs that weren't added for it."]}}